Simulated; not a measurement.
{"formula": "EuPb", "space_group": "P4/mmm", "property": "electric field gradients and quadrupole couplings", "method": {"name": "r²SCAN", "program": "dft", "known_error": "In our tests on 74 crystals, none a known magnet or with a U, 83 quadrupole couplings lay typically 10% from the measured ones, but small ones can be far off, and in four salts with nearly degenerate d orbitals Fe's Mössbauer splittings were mostly 1.6 to 3 times too large."}, "notes": ["The gradients are for atoms at rest. Vzz is the tensor's principal value of largest size. A coupling is the size of eQVzz/h, for the isotope's tabulated quadrupole moment Q (Stone, IAEA, INDC(NDS)-0833, 2021).", "Spin–orbit coupling is left out, which can move the gradients at and beside Eu and Pb. In our tests it moved some heavy elements' by next to nothing, and Bi's in Bi₂Se₃ by over half.", "We haven't compared a gradient at Eu with measurement, so the known error doesn't cover it.", "We haven't compared a gradient at Pb with measurement, so the known error doesn't cover it.", "The gradients are those of the magnetic state, whose order, uneven filling of the orbitals or slight distortion can give a site a gradient or an asymmetry that the structure's symmetry forbids. Where it makes a site's atoms differ, the largest is given. An NQR line leaves out the hyperfine field of that order, which would split it.", "The remaining notes are on the crystal's structure and ground state.", "r²SCAN puts Eu's filled 4f levels too high, which narrows the gap of a compound of divalent Eu or closes it, and its volume can be 5% too small.", "r²SCAN can choose the wrong magnetic order in a metal."], "caution": "Some of these results are doubtful; see the notes after them.", "values": {"sites": {"Eu": {"Vzz_1e21_V_per_m2": -6.45, "asymmetry": 0.0, "Vzz_axis": "along c", "isotope": "151Eu", "quadrupole_coupling_size_MHz": 141, "highest_NQR_line_MHz": 42.2}, "Pb": {"Vzz_1e21_V_per_m2": -51.6, "asymmetry": 0.0}}}, "structure": {"cell": {"a": 3.668, "c": 4.643}, "sites": [["Eu", "1a", 0, 0, 0], ["Pb", "1d", 0.5, 0.5, 0.5]], "relaxed_in": "r²SCAN", "starting_structure": "a measured one from the Crystallography Open Database"}, "ground_state": {"method": "r²SCAN", "program": "dft", "energy_above_hull_meV_per_atom": 0, "magnetic_order": "antiferromagnetic"}, "notes_on_the_results": {"notes": ["At Pb, a coarser mesh of k-points may change the gradient by up to a quarter, or by 0.04 × 10²¹ V/m² where it is small.", "The remaining notes are on the crystal's structure and ground state.", "Spin–orbit coupling takes the ground state's density of states at the Fermi level from 0.42 to 0.52 per eV per atom."]}, "run_times": {"this_property": ["r²SCAN single point with electric field gradients, 2 runs (4 atoms, spin-polarised): 21 s (3,072 k-points) and 28 s (8,100 k-points) on 16 vCPUs (AMD EPYC)."]}}